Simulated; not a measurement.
{"formula": "FrNaFe2Cl8", "space_group": "C2/m", "property": "band gap", "method": {"name": "HSE06, without phonons or spin–orbit coupling, but for the values that name the coupling", "program": "dft", "known_error": "In our tests on 44 magnetic insulators of 3d metals, HSE06 missed the measured gap, mostly an edge of absorption, by 0.7 eV on average, and was usually too wide."}, "notes": ["Whether the gap is direct is judged in the zone of the magnetic cell, which is twice as large as the crystal's primitive cell and folds its bands.", "Excitations within a partly filled d shell can absorb light far below this gap.", "That is with the moments along c, and is only an estimate, since a magnet's band edges may be other states in the two methods.", "The remaining notes are on the crystal's structure and ground state.", "Nearly all the compounds of Fr from which the hull is built are copies of like elements' compounds, so a missing competing phase is likelier than usual.", "r²SCAN+U+rVV10 can choose the wrong magnetic order, or give one to a crystal that really has none."], "structure": {"cell": {"a": 10.355, "b": 7.359, "c": 9.832, "beta": 104.1}, "sites": [["Fr", "2a", 0, 0, 0], ["Na", "2c", 0, 0, 0.5], ["Fe", "4i", 0.4143, 0, 0.7056], ["Cl", "4i", 0.2638, 0, 0.5052], ["Cl", "4i", 0.3322, 0, 0.8928], ["Cl", "8j", 0.045, 0.2587, 0.7142]], "relaxed_in": "r²SCAN+U+rVV10 (U = 2.5 eV on Fe)", "starting_structure": "a guess, made by putting other elements into another crystal's structure, with its cell estimated from like compounds, by learned potentials and a fit to DFT's volumes"}, "values": {"band_gap_eV": 3.63, "gap_type": "indirect", "least_direct_gap_eV": 3.67, "band_gap_with_spin_orbit_eV": 3.61, "sizes_of_the_largest_moments_within_atomic_spheres_μB": {"Fe": 3.94, "Cl": 0.15}}, "ground_state": {"method": "r²SCAN+U+rVV10", "program": "dft", "energy_above_hull_meV_per_atom": 27, "band_gap_eV": 2.73, "band_gap_with_spin_orbit_eV": 2.71, "magnetic_order": "antiferromagnetic"}, "notes_on_the_results": {"notes": ["The gap with spin–orbit coupling is HSE06's, less the 0.02 eV that the coupling takes from the gap in r²SCAN+U+rVV10 on this structure."]}, "run_times": {"this_property": ["HSE06 single point with band energies (24 atoms, 8 k-points, bands at 2 k-points, spin-polarised): 40 s on 32 vCPUs (Intel Xeon)."]}}